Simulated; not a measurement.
{"formula": "La2GaSi2", "space_group": "Immm", "property": "electric field gradients and quadrupole couplings", "method": {"name": "r²SCAN", "program": "dft", "known_error": "In our tests on 74 crystals, 83 quadrupole couplings of various elements lay typically 10% from the measured ones, and within 25% four times in five, though small ones can be far off."}, "notes": ["The gradients are for atoms at rest. Vzz is the tensor's principal value of largest size. A coupling is the size of eQVzz/h, for the isotope's tabulated quadrupole moment Q (Stone, IAEA, INDC(NDS)-0833, 2021)."], "caution": "Some of these results are doubtful; see the notes after them.", "values": {"sites": {"La": {"Vzz_1e21_V_per_m2": 8.99, "asymmetry": 0.43, "isotope": "139La", "quadrupole_coupling_size_MHz": 44.8, "highest_NQR_line_MHz": 9.41}, "Ga": {"Vzz_1e21_V_per_m2": -8.42, "asymmetry": 0.02, "Vzz_axis": "along c", "isotope": "69Ga", "quadrupole_coupling_size_MHz": 34.8, "highest_NQR_line_MHz": 17.4}, "Si": {"Vzz_1e21_V_per_m2": -3.68, "asymmetry": 0.66}}}, "structure": {"cell": {"a": 4.292, "b": 5.921, "c": 9.335}, "sites": [["La", "4i", 0, 0, 0.2868], ["Ga", "2b", 0, 0.5, 0.5], ["Si", "4g", 0, 0.2975, 0]], "relaxed_in": "r²SCAN", "starting_structure": "a guess, made by putting other elements into a known structure and scaling its cell"}, "ground_state": {"method": "r²SCAN", "program": "dft", "energy_above_hull_meV_per_atom": 134, "magnetic_order": "none"}, "notes_on_the_results": {"notes": ["By Löwdin's projections, Ga's p orbital along the axis of Vzz holds 0.92 electrons, and the two across it 0.64 each on average. These counts move charge from anions to cations, so they compare only between sites with like neighbours, and to about 0.03 electron. In our tests such counts followed large changes of a gradient, but not always those of about 10%.", "At La and Si, a coarser mesh of k-points may change the gradient by up to a quarter, or by 0.04 × 10²¹ V/m² where it is small.", "The remaining notes are on the crystal's structure and ground state.", "Another structure of this formula, one built by analogy with a form of La₂InSi₂, in space group Pbam, lies 49 meV per atom below the crystal."]}, "run_times": {"this_property": ["r²SCAN single point with electric field gradients (5 atoms, 3,645 k-points): 13 s on 16 vCPUs (AMD EPYC).", "r²SCAN single point with electric field gradients (5 atoms, 1,944 k-points): 24 s on 4 vCPUs (AMD EPYC).", "r²SCAN single point (5 atoms, 864 k-points): 11 s on 4 vCPUs (AMD EPYC).", "Together these used 5.8 vCPU-minutes."]}}